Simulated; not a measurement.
{"formula": "V3Ga", "space_group": "Pm-3n", "property": "magnetocrystalline anisotropy and orbital moments", "method": {"name": "r²SCAN with spin–orbit coupling, in the projected form, by second variation, summed by tetrahedra, without the spins' canting", "program": "dft", "known_error": "On 20 ferromagnetic metals in our tests, given their measured structures and orders, it had the measured easy direction for 16 and the anisotropy constant within a factor of two for 10, but another order can reverse its sign. r²SCAN has no unique form for spins that can tilt. On 60 random magnets with small cells, in the DFT code but with smearing, older PAW data and coarser k-meshes, the spin–orbit part in its multicollinear form, which we trust less, differed from the projected form's by a median of 21%, and had the other sign for 6."}, "notes": ["The anisotropy is for 0 K, and includes the dipolar energy. We haven't tested the orbital moments against measurements.", "The remaining notes are on the crystal's structure and ground state.", "r²SCAN can give a metal moments that are too large, or that the real one lacks, and can choose the wrong order."], "caution": "The crystal's structure or ground state is in some doubt; see the notes after the results.", "structure": {"cell": {"a": 4.815}, "sites": [["V", "6c", 0.25, 0, 0.5], ["Ga", "2a", 0, 0, 0]], "relaxed_in": "r²SCAN", "starting_structure": "a calculated one from the Materials Project"}, "values": {"anisotropy_constant_MJ_per_m3": -0.19, "anisotropy_energy_meV_per_magnetic_atom": -0.022, "easy_plane_at_right_angles_to": "[1 −1 −1]", "direction_is_clear_of_the_k_point_error": true, "orbital_moments_μB": {"spins along [1 −1 −1]": {"V": -0.019}, "spins along [110]": {"V": -0.021}}}, "ground_state": {"method": "r²SCAN", "program": "dft", "energy_above_hull_meV_per_atom": null, "magnetic_order": "antiferromagnetic"}, "notes_on_the_results": {"notes": ["In the calculated order, spins are opposed in all of the V–V pairs at 2.41 Å and in half at 2.95 Å. The real crystal's pattern can be another.", "Spin–orbit coupling is added to the collinear state by second variation. In r²SCAN the spin moments within atomic spheres are V ±1.20 μB.", "The spins lie in the plane at right angles to [1 −1 −1]. Along [1 −1 −1] they cost 0.0219 meV per magnetic atom more, so K = −0.189 MJ/m³, to within about 0.050 from the k-points and how they are summed. The order has less symmetry than the crystal, and these directions are for one of its domains.", "In meV per magnetic atom, the energy along [110] less that along [1 −1 −1] is made of −0.0285 from spin–orbit coupling in second variation with smearing, −0.0006 from removing the smearing and +0.0072 from the dipolar fields between the atoms (without a sample's shape). Half the change in each element's spin–orbit energy is V −0.0246, Ga −0.0039. That splits what two elements cause together equally between them, and would add up to the first part if second order were exact.", "Orbital moments are means over a site's atoms, projected on orthogonalised (Löwdin) atomic orbitals, in second variation, and positive where parallel to the atom's spin.", "The dipolar part is summed over the spin density of the run without spin–orbit coupling. It leaves out each atom's field on itself, taking an atom to be all the points that lie nearest to it. With touching spheres as the atoms, it would be +0.0076 meV per magnetic atom, in place of +0.0072.", "In its projected form, r²SCAN sees the spin density only along the direction that is being tested, so a tilt of the spins away from that direction has no exchange field. Symmetry lets the spins cant when they lie along some of these directions. The projected form leaves out the energy of that canting, which can exceed the whole anisotropy, and reverse its sign.", "The finest k-mesh has 4,000 points. The directions' energies are summed on it by tetrahedra, which have no smearing but converge more slowly with the k-mesh. The density, the spin and orbital moments and the elements' shares have a Gaussian smearing of 0.1 eV. The PAW data and the cutoff, of 429 eV, are the defaults of the DFT code.", "The remaining notes are on the crystal's structure and ground state.", "In its magnetic order, a distortion strains the crystal by up to 0.8% and shifts atoms by up to 0.05 Å, which is averaged out in the structure that is given."]}, "run_times": {"this_property": ["r²SCAN single point (8 atoms, 500 k-points, spin-polarised): 43 s on 4 vCPUs (Intel Xeon).", "NumPy and SciPy, dipolar sum over the spin density: 6 s on 4 vCPUs (Intel Xeon).", "r²SCAN single point with force-theorem magnetic anisotropy, continued from the converged state (8 atoms, 500 k-points, 4,000-point k-mesh for the non-self-consistent bands, spin-polarised): 7.5 min on 4 vCPUs (Intel Xeon).", "Together these used 33 vCPU-minutes."]}}